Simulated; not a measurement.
{"molecule": "Ga(OEt)3", "what": "The cross section and rate for the ionisation of triethoxogallium by electrons, with its polarisability, in the gas", "formula": "C6H15GaO3", "ligands": {"OEt": "ethoxo"}, "about": "Each species is calculated as one molecule in vacuum, in its lowest form found. Molecules are chosen to fill series, and some have never been made.", "series": ["The ions of M(OEt)3, in the gas", "The ions of GaX3, in the gas", "The ions of GaH₃₋ₙ(OEt)ₙ, in the gas", "The ions of GaMe₃₋ₙ(OEt)ₙ, in the gas", "The ions of GaCl₃₋ₙ(OEt)ₙ, in the gas", "The ions of Ga(OEt)ₙ, in the gas"], "method": {"structure": "The lowest form found of the neutral, a singlet, from starts that the learned potential OrbMol-v2 proposed. It was relaxed in ωB97X-D3(BJ), in PySCF.", "cross_section": "The binary-encounter-Bethe (BEB) model of Kim and Rudd (Phys. Rev. A 50, 3954), a formula with no fitted constant, on the binding and kinetic energies of Hartree–Fock orbitals from PySCF 2.15.1. Those are in def2-TZVP. The level with the largest share (87%) of the orbital that ωB97X-D3(BJ)'s ion lacks is moved to ωB97M-V's vertical ionisation energy, as is any that lies above that, and the others keep Hartree–Fock's energies, which are often too deep. The rates depend strongly on those levels, so they're rougher than the peak. It's the total over all the ions that a collision gives, but leaves out excitation followed by autoionisation. Orbitals of like energies are listed together. Atoms beyond Ne have that basis uncontracted, and SBKJC core potentials, after Huo and Kim (Chem. Phys. Lett. 319, 576). Ionisation from those cores is left out.", "on_G₀W₀'s_levels": "The same sum, on ωB97X-D3(BJ)'s orbitals in that basis, with their binding energies from PySCF's G₀W₀ (density-fitted, by analytic continuation), and with no level moved. Each estimates a band of the photoelectron spectrum, without spin–orbit coupling, though beyond about 20 eV a real band often breaks up into satellites. Levels that DFT puts deeper than 40 eV only keep DFT's energies, and are marked so. A level's make-up is Löwdin's, in the free atoms' orbitals.", "dipole_and_polarisability": "ωB97M-V without its VV10 term, in PySCF, with all electrons in x2c-TZVPPall and diffuse functions. The polarisability is the electronic part alone, from the dipole in small static fields."}, "checks_against_measurements": ["On 13 measured peak cross sections of main-group molecules (etchants, CO2 and halides of Si, Ga, Ge and Sn), BEB on Hartree–Fock's levels is off by a mean of 1.54 Å² (20.6%), and it misses the limits that were set beforehand (20% in values, 50% in their differences, and 85% of those with the right sign). Its mean signed error is -9.8%, and its largest is 3.71 Å². Its differences between related molecules are 38% off, and 10 of the 11 that are clearly not zero have the right sign. On those 13, BEB on G₀W₀'s levels is off by 22.7%, and misses the limits too. On 7 more (alcohols, oxides of nitrogen and C2H2), which are too few to judge, the two are off by 12.5% and 20.6%, or 16.1% and 19.5% with a rough value for SiMe4.", "The rates, and the cross sections away from the peak, aren't checked.", "On 240 measured photoelectron bands up to 20 eV, of 50 small closed-shell molecules with no metal (matched in order), G₀W₀ is off by a mean of 0.24 eV (1.6%) and at most 1.0 eV, which passes the limit of 3% that was set beforehand. On 58 measured first bands of closed shells, many with heavy atoms, G₀W₀ is off by a mean of 0.15 eV (1.3%) and at most 0.5 eV, which passes the limit of 3% that was set beforehand. Radicals' aren't checked.", "On 16 measured polarisabilities (of hydrides, halides, three metallocenes and OsO4), ωB97M-V is off by a mean of 0.31 Å³ (3.6%), which passes the limit of 6% that was set beforehand, as do its trends. It had no case like this one, so this counts as unchecked."], "vertical_ionisation_energy_eV": {"ωB97M-V": 9.97, "PBE0-D3(BJ)": 9.43, "r²SCAN-D4": 8.97, "B2GP-PLYP-D3(BJ)": 10.08}, "Hartree–Fock_orbitals_[binding_eV,kinetic_eV,electrons]": [[11.7, 55.5, 4, "moved to the ionisation energy"], [11.9, 53.3, 4], [12.1, 46.8, 2], [12.6, 44.9, 2], [14.1, 34.6, 6], [14.3, 34.9, 4], [14.7, 36.8, 2], [15.6, 46.1, 4], [16.1, 39.4, 2], [16.7, 36.2, 2], [16.7, 40.0, 4], [17.6, 31.8, 4], [18.3, 37.9, 2], [22.5, 40.7, 6], [27.2, 43.5, 6], [32.1, 323.1, 6], [32.4, 351.0, 4], [36.0, 92.1, 4], [36.3, 82.1, 2], [123.5, 166.6, 6], [179.4, 88.5, 2], [306.0, 436.0, 12], [558.9, 794.5, 6]], "BEB_cross_section_Å²": {"10 eV": 0.00533, "12 eV": 0.394, "15 eV": 1.9, "20 eV": 6.36, "30 eV": 13.7, "50 eV": 20.6, "70 eV": 22.6, "100 eV": 22.6, "200 eV": 18.8, "500 eV": 11.5, "1000 eV": 7.13}, "its_peak": {"eV": 84, "Å²": 22.8}, "BEB_rate_coefficient_for_Maxwellian_electrons_m³_per_s": {"kT = 2 eV": {"value": 3.1e-16, "with_the_methods'_highest_and_lowest_ionisation_energies": [3e-16, 4.7e-16]}, "kT = 3 eV": {"value": 3e-15, "with_the_methods'_highest_and_lowest_ionisation_energies": [2.9e-15, 3.7e-15]}, "kT = 5 eV": {"value": 2.3e-14, "with_the_methods'_highest_and_lowest_ionisation_energies": [2.2e-14, 2.5e-14]}, "kT = 10 eV": {"value": 1.3e-13, "with_the_methods'_highest_and_lowest_ionisation_energies": [1.3e-13, 1.4e-13]}}, "on_G₀W₀'s_levels": {"G₀W₀_levels_[binding_eV,kinetic_eV,electrons,make-up]": [[10.3, 61.0, 4, "73% O 2p"], [10.7, 59.2, 4, "63% O 2p"], [10.9, 49.4, 2, "52% O 2p, 20% C 2p"], [11.5, 49.2, 2, "44% O 2p, 26% C 2p"], [13.3, 35.1, 10, "47% C 2p, 34% H 1s"], [13.7, 34.3, 2, "49% C 2p, 29% H 1s"], [14.3, 45.6, 4, "55% C 2p, 31% O 2p"], [14.8, 37.7, 2, "51% C 2p, 25% O 2p"], [15.5, 34.7, 2, "51% C 2p, 21% H 1s"], [15.5, 42.2, 4, "47% C 2p, 27% O 2p"], [16.3, 31.4, 4, "52% C 2p, 21% H 1s"], [16.8, 38.9, 2, "36% C 2p, 33% O 2p"], [20.3, 44.7, 6, "31% C 2s, 30% H 1s"], [23.8, 65.5, 4, "46% C 2s, 25% H 1s"], [23.9, 53.2, 2, "49% C 2s, 25% H 1s"], [26.4, 315.5, 6, "88% Ga 3d"], [26.6, 350.2, 4, "99% Ga 3d"], [30.5, 77.3, 6, "62% O 2s"], [105.5, 165.4, 6, "100% Ga 3p", "DFT's"], [156.3, 87.8, 2, "99% Ga 3s", "DFT's"], [280.0, 435.5, 12, "99% C 1s", "DFT's"], [522.6, 793.9, 6, "100% O 1s", "DFT's"]], "BEB_cross_section_Å²": {"12 eV": 0.605, "15 eV": 2.7, "20 eV": 8.05, "30 eV": 16.2, "50 eV": 23.5, "70 eV": 25.4, "100 eV": 25.3, "200 eV": 20.8, "500 eV": 12.7, "1000 eV": 7.89}, "its_peak": {"eV": 81, "Å²": 25.6}, "BEB_rate_coefficient_for_Maxwellian_electrons_m³_per_s": {"kT = 2 eV": 4.2e-16, "kT = 3 eV": 3.9e-15, "kT = 5 eV": 2.8e-14, "kT = 10 eV": 1.6e-13}, "agreement": "Its first level, at 10.26 eV, is 3% above ωB97M-V's vertical ionisation energy. Its peak is 12% above that on Hartree–Fock's levels, and its rate at kT = 3 eV is 31% above theirs."}, "in_ωB97M-V": {"dipole_moment_D": 0.5, "mean_polarisability_Å³": 16.9}, "atoms_in_ωB97X-D3(BJ)_Å": "Ga 0.000 0.000 0.000; C 0.696 3.214 0.418; C 1.718 2.099 0.583; O 1.124 0.890 1.046; H -0.040 2.953 -0.360; H 0.163 3.391 1.366; H 1.186 4.153 0.115; H 2.249 1.932 -0.372; H 2.477 2.386 1.331; C -2.624 0.064 -2.028; C -1.194 -0.150 -2.502; O -0.249 0.524 -1.677; H -3.341 -0.419 -2.712; H -2.858 1.139 -1.981; H -2.770 -0.375 -1.026; H -1.069 0.251 -3.522; H -0.972 -1.232 -2.547; C -1.315 -0.867 2.918; C -0.659 -1.852 1.962; O -0.809 -1.460 0.601; H -2.382 -0.746 2.673; H -1.235 -1.218 3.959; H -0.822 0.118 2.857; H -1.127 -2.846 2.060; H 0.410 -1.969 2.219", "run_times": ["ωB97X-D3(BJ) relaxations of a neutral species, with its vibrations, and its single points in four functionals and with spin–orbit coupling, and its ions at that structure, its Hartree–Fock orbitals and its dipole in small fields, in PySCF (25 atoms): 937 s on 16 vCPUs (AMD EPYC).", "ωB97X-D3(BJ) single points of a neutral and its cation, with the neutral's Hartree–Fock orbitals and G0W0 levels, in PySCF (25 atoms): 313 s on 16 vCPUs (Intel Xeon)."]}